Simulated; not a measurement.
{"material": "Hf0.5Zr0.5O2 with Ga on 6.25% of the cation sites and compensating vacancies on 1.56% of the O sites, as a (111) film at -3% biaxial strain", "wanted": "its permittivity, stiffness and piezoelectric constants", "series": ["Hf0.5Zr0.5O2 with 2 X on cation sites and 1 anion vacancy, in a cell of 32 formula units, as a (111) film at -3% strain: the element X changes", "Hf0.5Zr0.5O2 with 2 Ga on cation sites and 1 anion vacancy, in a cell of 32 formula units, as a (111) film: the strain changes", "Fluorite oxides with 2 Ga on cation sites and 1 anion vacancy, in a cell of 32 formula units, as a (111) film at -3% strain: the host changes"], "method": "Plane-wave PAW DFT in our DFT code, at 0 K, in a neutral periodic cell of 32 formula units, Hf15Zr15Ga2O63, with a smooth cutoff centred at 570 eV (510 in HSE06). Structures were searched with the learned potential PET-MAD, and relaxed on the forces of r²SCAN+rVV10. The cations are in one fixed quasi-random arrangement. Vacancies and guest anions are on the lowest sites that a search of each stress-free phase found. The search for the tetragonal phase leans against forms in which Hf and Zr lose their eighth bond, so such a form can lie lower. The film is a bulk cell with no surfaces, whose plane is held at this strain from the same composition's stress-free polar phase (positive is tensile). It can stretch and shear out of that plane. The other phases are clamped to that plane, each in the lowest of the orientations that fit it best. One that wasn't found may last in an orientation that fits less well. Values in r²SCAN, PBEsol and LDA are each relaxed again in that functional, on its own lattice. Gaps are between the last filled and the first empty level on four k-points that include Γ, after a search for lower electronic states, and HSE06's are on the r²SCAN+rVV10 structures. Optical permittivities and Born charges are by perturbation theory, on k-points that our DFT code refines. The ions' harmonic response, the stiffness and the Berry phases are by finite differences on the k-point (¼, ¼, ¼).", "definitions": "Permittivities are relative and at fixed strain, stiffnesses are at fixed field, and piezoelectric constants are the proper ones. All are those of one domain, with no part from moving walls, hopping defects or a change of phase. Axes 1, 2 and 3 are x, y and z, which lie along or near each cell's a, b and c. In the polar phase a is the long axis, and c points along the polarisation as counted from the fluorite structure. The tetragonal phase has a cell like the fluorite's, and its fourfold axis is that of its largest shift, which is usually a. d33f is along the normal of the film, with the plane across it clamped. A mean is a third of the trace. Stiffnesses are the slopes of the stress in the strained state, and C13 is that of σ3. The effective polar frequency is that at which one vibration with all the Born charges' strength would give the ions' part of the permittivity. The shifts are means along axis 3, for a field or a strain along it, and linearity is tested only there. Coordinations are Hoppe's effective ones.", "known_errors": ["Mean errors of r²SCAN+rVV10 against measurements at room temperature, with marks that were set beforehand: monoclinic and polar fluorites' static permittivity, 17% on 4 values (mark 25%); bulk yttria-stabilised zirconia's static permittivity, 21% on 4 values (mark 20%) and 44% on 1 change with doping, which misses; doped tetragonal and cubic films' static permittivity, 41% on 6 values (mark 25%), which misses; yttria-stabilised zirconia's optical permittivity, 9% on 1 value (mark 10%).", "For HfO2 and its alloys alone, the sizes were off by these amounts: static permittivity −31 to +145% (8 values).", "For ZrO2 and its alloys alone, the sizes were off by these amounts: static permittivity −11 to +27% (6 values); optical permittivity +9% (1 value).", "Laboratories differ by up to about half on these permittivities. Stiffnesses, piezoelectric constants, strained films and uncompensated vacancies weren't checked against measurements.", "Against denser k-meshes, in one or two doped cells, the semilocal permittivities, stiffnesses and e33 moved by 0.2% at most, and the shears' e by under 2%, but the one k-point splits tetragonal HfO2's two equal principal values by up to 6%.", "In 16 polar cells VASP, along our DFT code's patterns of shifts, differed on average by 2.9% in the ions' part of ε33, 3.7% in e33 and 0.6% in C33.", "In 3 doped hafnias, the standard deviation between two or three quasi-random arrangements was 0 to 2% in the monoclinic phase's mean static permittivity, 1 to 5% in the polar one's, 18 to 39% in the tetragonal one's and 7 to 43% in e33.", "In 5 doped zirconias, the standard deviation between two or three quasi-random arrangements was 0 to 1% in the monoclinic phase's mean static permittivity, 1 to 10% in the polar one's, 2 to 7% in the tetragonal one's and 3 to 32% in e33."], "doubts": ["Some of these results are doubtful; see the notes after them."], "phases": {"polar orthorhombic (Pca2₁)": {"not_found": "It relaxed to a structure nearer to the tetragonal phase. It ended 0.31 Å rms from the pure tetragonal phase, with 0 atoms over 0.7 Å from its sites, and 20% of the way to the polar phase."}, "tetragonal (P4₂/nmc)": {"orientation": "It has its fourfold axis at about 55° to the film's normal.", "mean_static_permittivity": {"r²SCAN+rVV10": 26.8, "r²SCAN": 24.7, "PBEsol": 25.7, "LDA": 27.5}, "static_permittivity_normal_to_the_film": {"r²SCAN+rVV10": 28.9, "r²SCAN": 23.7, "PBEsol": 25.8, "LDA": 31.1}, "static_permittivity's_principal_values": {"r²SCAN+rVV10": [16.7, 28.3, 35.5], "r²SCAN": [16.8, 28.2, 29.1], "PBEsol": [17.6, 29.2, 30.3], "LDA": [17.3, 27.4, 37.9]}, "mean_optical_permittivity": {"r²SCAN+rVV10": 4.74, "r²SCAN": 4.71, "PBEsol": 5.14, "LDA": 5.17}, "gap_eV": {"r²SCAN+rVV10": 4.52, "r²SCAN": 4.52, "PBEsol": 3.97, "LDA": 4.01, "HSE06": 5.68}, "lattice_constants_A": {"r²SCAN+rVV10": [5.258, 5.07, 5.081], "r²SCAN": [5.291, 5.089, 5.097], "PBEsol": [5.255, 5.076, 5.086], "LDA": [5.183, 5.026, 5.039]}, "share_of_Hf_and_Zr_with_eight_bonds_of_those_that_vacancies_allow": {"r²SCAN+rVV10": 0.11, "r²SCAN": 0.08, "PBEsol": 0.11, "LDA": 0.23}, "what_explains_them_in_r²SCAN+rVV10": {"angles_deg": [85.9, 86.2, 86.0], "volume_per_cation_site_A3": 33.63, "density_g_per_cm3": 8.012, "by_element": {"Ga": {"coordination": 4.1, "bond_A": 1.906, "bader_charge_e": 2.0, "mean_born_charge_e": 3.37, "shift_against_O_pm_per_MV_per_cm": 0.7}, "Hf": {"coordination": 6.3, "bond_A": 2.117, "bader_charge_e": 2.72, "mean_born_charge_e": 5.1, "shift_against_O_pm_per_MV_per_cm": 1.22}, "Zr": {"coordination": 6.3, "bond_A": 2.132, "bader_charge_e": 2.68, "mean_born_charge_e": 5.21, "shift_against_O_pm_per_MV_per_cm": 1.06}, "O": {"coordination": 3.2, "bond_A": 2.111, "bader_charge_e": -1.35, "mean_born_charge_e": -2.56}}, "mean_stress_in_the_plane_GPa": 0.0, "anions'_mean_tetragonal_shift_along_a_b_c_A": [0.33, 0.0, 0.04], "vacancies'_and_guest_anions'_sites": [{"what": "anion vacancy", "bonded_sites": ["Ga", "Hf", "Hf"], "nearest_dopant_A": 2.3}], "effective_polar_frequency_per_cm": 268, "ions'_part_of_the_permittivity_33": {"linear": 26.4, "between fields of ±1 MV/cm": 26.3}}}, "monoclinic (P2₁/c)": {"not_found": "It relaxed to a structure nearer to the tetragonal phase. It ended 0.36 Å rms from the pure tetragonal phase, with 3 atoms over 0.7 Å from its sites, and 43% of the way to the monoclinic phase."}}, "changes": {"from": "Hf0.5Zr0.5O2 with Ga on 6.25% of the cation sites and compensating vacancies on 1.56% of the O sites, as a (111) film at 0% biaxial strain", "the tetragonal phase's static permittivity normal to the film, with its fourfold axis at about 55° to the film's normal": {"r²SCAN+rVV10": -21.1, "r²SCAN": -21.6, "PBEsol": -31.5, "LDA": -8.8, "methods_agree_on_the_sign": "yes", "note": "In at least one method the other case's tetragonal cell is far from its pure phase."}}, "r²SCAN+rVV10_structure_of_the_tetragonal_phase": {"cell_A": [[10.503, 0.378, 0.334], [0.331, 10.13, 0.334], [0.331, 0.378, 10.15]], "fractional_positions": {"Ga": "0.9861 0.0083 0.0033; 0.2585 0.4996 0.2474", "Hf": "0.9951 0.0129 0.5151; 0.9990 0.2465 0.7696; 0.9952 0.4933 0.5153; 0.9975 0.7712 0.2413; 0.2478 0.2517 0.4951; 0.2597 0.7465 0.4973; 0.4918 0.2320 0.2338; 0.4888 0.2336 0.7295; 0.4901 0.4846 0.9793; 0.4914 0.4781 0.4768; 0.4932 0.7266 0.2309; 0.7517 0.0283 0.7752; 0.7500 0.2726 0.0212; 0.7565 0.2745 0.5222; 0.7543 0.7741 0.0265", "Zr": "0.9968 0.2481 0.2455; 0.9885 0.5052 0.0036; 0.9968 0.7664 0.7638; 0.2509 0.9964 0.2506; 0.2535 0.9979 0.7552; 0.2523 0.2544 0.0061; 0.2495 0.4964 0.7454; 0.2522 0.7491 0.0046; 0.4925 0.9840 0.9841; 0.4934 0.9800 0.4848; 0.4918 0.7330 0.7295; 0.7559 0.0214 0.2751; 0.7642 0.5237 0.2763; 0.7560 0.5272 0.7723; 0.7671 0.7740 0.5259", "O": "0.1546 0.1314 0.1352; 0.0976 0.1222 0.3772; 0.1511 0.1043 0.6182; 0.0912 0.0997 0.8783; 0.0921 0.3703 0.1096; 0.1543 0.4043 0.3728; 0.0917 0.3461 0.6142; 0.1521 0.3511 0.8554; 0.1527 0.6309 0.1555; 0.1563 0.5941 0.5813; 0.0939 0.6054 0.8611; 0.0913 0.8813 0.0954; 0.1568 0.8338 0.3440; 0.0952 0.8520 0.5984; 0.1603 0.8418 0.8439; 0.4010 0.1204 0.1159; 0.3415 0.1097 0.3702; 0.4001 0.1145 0.6164; 0.3422 0.1183 0.8707; 0.3386 0.3805 0.1252; 0.4064 0.3467 0.3773; 0.3412 0.3633 0.6184; 0.3994 0.3653 0.8666; 0.4087 0.6282 0.0986; 0.3451 0.6067 0.3566; 0.4016 0.6147 0.6087; 0.3403 0.6147 0.8632; 0.3432 0.8721 0.1173; 0.4040 0.8564 0.3690; 0.3457 0.8655 0.6172; 0.4028 0.8643 0.8683; 0.6574 0.1294 0.1303; 0.5902 0.1202 0.3724; 0.6558 0.1336 0.6298; 0.5879 0.1281 0.8728; 0.5851 0.3714 0.1207; 0.6596 0.3802 0.3786; 0.5892 0.3753 0.6222; 0.6558 0.3853 0.8805; 0.6610 0.6283 0.1324; 0.5959 0.6214 0.3738; 0.6613 0.6341 0.6272; 0.5901 0.6264 0.8716; 0.5897 0.8724 0.1283; 0.6628 0.8775 0.3868; 0.5950 0.8763 0.6291; 0.6586 0.8858 0.8859; 0.9065 0.1273 0.1279; 0.8460 0.1414 0.3890; 0.9018 0.1413 0.6384; 0.8388 0.1519 0.8819; 0.8420 0.3856 0.1402; 0.9073 0.3824 0.3849; 0.8468 0.3975 0.6329; 0.9018 0.3889 0.8841; 0.9061 0.6365 0.1331; 0.8786 0.6393 0.3869; 0.9104 0.6370 0.6407; 0.8440 0.6480 0.8890; 0.8430 0.8774 0.1538; 0.9122 0.8927 0.3884; 0.8494 0.8940 0.6467; 0.9040 0.8964 0.8962"}}, "notes_on_the_results": {"doubts": ["In every method the tetragonal cell has distorted with the cell's own period, and only 8 to 23% of the Hf and Zr that could have eight bonds keep them. That can halve its permittivity."]}, "run_times": ["one phase's search with PET-MAD, and its r²SCAN+rVV10 relaxations in our DFT code, 3 runs (95 atoms): 739 to 1,021 s each on 4 vCPUs (AMD EPYC).", "one phase's search with PET-MAD, and its r²SCAN+rVV10 relaxations in our DFT code, 3 runs (95 atoms): 730 to 1,269 s each on 8 vCPUs (AMD EPYC).", "one phase's r²SCAN+rVV10 relaxations in our DFT code as a clamped film, with starts and steps from PET-MAD, 3 runs (95 atoms): 219 to 499 s each on 8 vCPUs (AMD EPYC).", "r²SCAN+rVV10 relaxations and responses to fields and strains, for 1 phase, in our DFT code (95 atoms): 900 s on 16 vCPUs (AMD EPYC).", "the phases relaxed again in r²SCAN, in our DFT code, with steps from PET-MAD (95 atoms): 180 s on 8 vCPUs (AMD EPYC).", "r²SCAN relaxations and responses to fields and strains, for 1 phase, in our DFT code (95 atoms): 518 s on 16 vCPUs (Intel Xeon).", "the phases relaxed again in PBEsol, in our DFT code, with steps from PET-MAD (95 atoms): 114 s on 8 vCPUs (AMD EPYC).", "PBEsol relaxations and responses to fields and strains, for 1 phase, in our DFT code (95 atoms): 237 s on 16 vCPUs (AMD EPYC).", "the phases relaxed again in LDA, in our DFT code, with steps from PET-MAD (95 atoms): 118 s on 8 vCPUs (AMD EPYC).", "LDA relaxations and responses to fields and strains, for 1 phase, in our DFT code (95 atoms): 351 s on 16 vCPUs (AMD EPYC).", "HSE06 single points in our DFT code, with a search for lower electronic states (95 atoms): 16 s on one H200."]}